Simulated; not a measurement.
{"formula": "V2Ru", "space_group": "I4/mmm", "property": "plasma frequency and Fermi velocity", "method": {"name": "r²SCAN", "program": "The DFT code and BoltzTraP2 26.3.1", "known_error": "In our tests on 28 metals, its plasma frequencies missed the measured ones by 13% in the median and were mostly too high, most of all in the magnets Fe and FeSn, at 1.7 and 2.6 times the measured."}, "notes": ["BoltzTraP2 interpolated the bands from 525 irreducible k-points. The sums over the Fermi surface are at 300 K, without spin–orbit coupling. The plasma frequency is Drude's, unscreened. All electrons are taken to have one mean free path λ, which isn't calculated. Correlations that make electrons heavier are left out."], "structure": {"cell": {"a": 2.961, "c": 9.026}, "sites": [["V", "4e", 0, 0, 0.3311], ["Ru", "2a", 0, 0, 0]], "relaxed_in": "r²SCAN", "starting_structure": "a calculated one, made by putting other elements into a structure from the Materials Project or the Crystallography Open Database and relaxing it with the learned potential PET-OMat"}, "values": {"plasma_frequency_eV": 5.72, "rms_fermi_velocity_1e5_m_per_s": 5.01, "resistivity_times_mean_free_path_1e-16_ohm_m2": 8.24, "lowest_plasma_frequency_eV": 5.26, "highest_plasma_frequency_eV": 5.94, "resistivity_times_mean_free_path_along_best_axis_1e-16_ohm_m2": 7.74, "resistivity_times_mean_free_path_along_worst_axis_1e-16_ohm_m2": 9.47}, "ground_state": {"method": "r²SCAN", "program": "dft", "energy_above_hull_meV_per_atom": 0, "magnetic_order": "none"}, "notes_on_the_results": {"notes": ["The plasma frequency is 5.94 eV in the ab plane and 5.26 along c, with a root mean square of 5.72.", "The resistivity times λ is 7.74 × 10⁻¹⁶ Ω m² in the ab plane and 9.47 along c, with a harmonic mean of 8.24."]}, "run_times": {"this_property": ["r²SCAN single point with band energies, 3 runs (3 atoms, 1,125 k-points): from 6 s (bands at 180 k-points) to 7 s (bands at 525 k-points) on 4 vCPUs (AMD EPYC), summing to 19 s.", "BoltzTraP2, band interpolation and Boltzmann transport, 2 runs (3 atoms, 5 bands): 7 s (180 irreducible k-points) and 8 s (525 irreducible k-points) on 4 vCPUs (AMD EPYC).", "Together these used 2.3 vCPU-minutes."]}}